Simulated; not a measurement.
{"molecule": "SnH2(OH)", "what": "The cross section and rate for the ionisation of dihydrido(hydroxo)tin by electrons, with its polarisability, in the gas", "formula": "H3OSn", "ligands": {"OH": "hydroxo"}, "about": "Each species is calculated as one molecule in vacuum, in its lowest form found. Molecules are chosen to fill series, and some have never been made.", "series": ["The ions of MH2(OH), in the gas", "The ions of Sn(OH)X2, in the gas", "The ions of SnH2X, in the gas", "The ions of SnHₙ(OH), in the gas", "The ions of SnH₃₋ₙ(OH)ₙ, in the gas", "The ions of SnH2(OH)ₙ, in the gas"], "method": {"structure": "The lowest form found of the neutral, a doublet, from starts that the learned potential OrbMol-v2 proposed. It was relaxed in ωB97X-D3(BJ), in PySCF.", "cross_section": "The binary-encounter-Bethe (BEB) model of Kim and Rudd (Phys. Rev. A 50, 3954), a formula with no fitted constant, on the binding and kinetic energies of Hartree–Fock orbitals from PySCF 2.15.1. Those are in def2-TZVP. The level with the largest share (94%) of the orbital that ωB97X-D3(BJ)'s ion lacks is moved to ωB97M-V's vertical ionisation energy, as is any that lies above that, and the others keep Hartree–Fock's energies, which are often too deep. The rates depend strongly on those levels, so they're rougher than the peak. It's the total over all the ions that a collision gives, but leaves out excitation followed by autoionisation. Orbitals of like energies are listed together. Atoms beyond Ne have that basis uncontracted, and SBKJC core potentials, after Huo and Kim (Chem. Phys. Lett. 319, 576). Ionisation from those cores is left out.", "on_G₀W₀'s_levels": "The same sum, on ωB97X-D3(BJ)'s orbitals in that basis, with their binding energies from PySCF's G₀W₀ (density-fitted, by analytic continuation), and with no level moved. Each estimates a band of the photoelectron spectrum, without spin–orbit coupling, though beyond about 20 eV a real band often breaks up into satellites. Levels that DFT puts deeper than 40 eV only keep DFT's energies, and are marked so. A level's make-up is Löwdin's, in the free atoms' orbitals. Each spin has levels of its own, which only roughly stand for the ion's multiplets.", "dipole_and_polarisability": "ωB97M-V without its VV10 term, in PySCF, with all electrons in x2c-TZVPPall and diffuse functions. The polarisability is the electronic part alone, from the dipole in small static fields."}, "checks_against_measurements": ["On 13 measured peak cross sections of main-group molecules (etchants, CO2 and halides of Si, Ga, Ge and Sn), BEB on Hartree–Fock's levels is off by a mean of 1.54 Å² (20.6%), and it misses the limits that were set beforehand (20% in values, 50% in their differences, and 85% of those with the right sign). Its mean signed error is -9.8%, and its largest is 3.71 Å². Its differences between related molecules are 38% off, and 10 of the 11 that are clearly not zero have the right sign. On those 13, BEB on G₀W₀'s levels is off by 22.7%, and misses the limits too. On 7 more (alcohols, oxides of nitrogen and C2H2), which are too few to judge, the two are off by 12.5% and 20.6%, or 16.1% and 19.5% with a rough value for SiMe4.", "The rates, and the cross sections away from the peak, aren't checked.", "On 240 measured photoelectron bands up to 20 eV, of 50 small closed-shell molecules with no metal (matched in order), G₀W₀ is off by a mean of 0.24 eV (1.6%) and at most 1.0 eV, which passes the limit of 3% that was set beforehand. On 58 measured first bands of closed shells, many with heavy atoms, G₀W₀ is off by a mean of 0.15 eV (1.3%) and at most 0.5 eV, which passes the limit of 3% that was set beforehand. Radicals' aren't checked.", "On 16 measured polarisabilities (of hydrides, halides, three metallocenes and OsO4), ωB97M-V is off by a mean of 0.31 Å³ (3.6%), which passes the limit of 6% that was set beforehand, as do its trends. It had no case like this one, so this counts as unchecked."], "vertical_ionisation_energy_eV": {"ωB97M-V": 8.39, "PBE0-D3(BJ)": 8.39, "r²SCAN-D4": 8.42, "B2GP-PLYP-D3(BJ)": 8.36, "CCSD(T)": 8.34}, "Hartree–Fock_orbitals_[binding_eV,kinetic_eV,electrons]": [[9.0, 15.7, 1, "moved to the ionisation energy"], [11.8, 18.6, 1], [12.5, 24.1, 1], [12.8, 51.3, 1], [13.1, 43.6, 1], [13.4, 42.7, 1], [13.8, 50.5, 1], [15.9, 33.7, 1], [16.5, 39.0, 1], [18.3, 33.6, 1], [18.9, 25.8, 1], [34.9, 71.6, 2], [558.7, 794.5, 2]], "BEB_cross_section_Å²": {"10 eV": 0.244, "12 eV": 0.539, "15 eV": 1.35, "20 eV": 2.83, "30 eV": 4.84, "50 eV": 6.24, "70 eV": 6.44, "100 eV": 6.15, "200 eV": 4.77, "500 eV": 2.76, "1000 eV": 1.66}, "its_peak": {"eV": 68, "Å²": 6.44}, "BEB_rate_coefficient_for_Maxwellian_electrons_m³_per_s": {"kT = 2 eV": {"value": 3.1e-16, "with_the_methods'_highest_and_lowest_ionisation_energies": [3e-16, 3.2e-16]}, "kT = 3 eV": {"value": 2e-15, "with_the_methods'_highest_and_lowest_ionisation_energies": [2e-15, 2e-15]}, "kT = 5 eV": {"value": 1.1e-14, "with_the_methods'_highest_and_lowest_ionisation_energies": [1.1e-14, 1.1e-14]}, "kT = 10 eV": {"value": 5e-14, "with_the_methods'_highest_and_lowest_ionisation_energies": [5e-14, 5.1e-14]}}, "on_G₀W₀'s_levels": {"G₀W₀_levels_[binding_eV,kinetic_eV,electrons,make-up]": [[8.6, 18.9, 1, "53% Sn 5p"], [11.2, 41.2, 1, "58% O 2p, 28% H 1s"], [11.6, 44.1, 2, "66% O 2p, 20% H 1s"], [12.2, 34.2, 1, "47% O 2p, 28% H 1s"], [12.2, 38.3, 1, "54% O 2p, 25% H 1s"], [12.6, 35.6, 1, "49% O 2p, 27% H 1s"], [14.9, 37.7, 1, "42% O 2p, 27% H 1s"], [15.3, 41.4, 1, "48% O 2p, 25% H 1s"], [17.1, 27.3, 1, "39% O 2p, 35% Sn 5s"], [17.5, 22.6, 1, "43% Sn 5s, 30% O 2p"], [30.0, 72.0, 2, "74% O 2s"], [522.4, 793.9, 2, "100% O 1s", "DFT's"]], "BEB_cross_section_Å²": {"10 eV": 0.188, "12 eV": 0.504, "15 eV": 1.48, "20 eV": 3.13, "30 eV": 5.25, "50 eV": 6.77, "70 eV": 6.98, "100 eV": 6.67, "200 eV": 5.17, "500 eV": 2.99, "1000 eV": 1.8}, "its_peak": {"eV": 68, "Å²": 6.99}, "BEB_rate_coefficient_for_Maxwellian_electrons_m³_per_s": {"kT = 2 eV": 3e-16, "kT = 3 eV": 2e-15, "kT = 5 eV": 1.2e-14, "kT = 10 eV": 5.5e-14}, "agreement": "Its first level, at 8.56 eV, is 2% above ωB97M-V's vertical ionisation energy. Its peak is 8% above that on Hartree–Fock's levels, and its rate at kT = 3 eV is 4% above theirs."}, "in_ωB97M-V": {"dipole_moment_D": 1.77, "mean_polarisability_Å³": 7.31}, "atoms_in_ωB97X-D3(BJ)_Å": "Sn 0.000 0.000 0.000; H -0.256 -1.693 0.081; H -1.148 0.769 -1.035; O -0.406 0.570 1.846; H -0.484 1.522 1.951", "run_times": ["ωB97X-D3(BJ) relaxations of a neutral species, with its vibrations, and its single points in four functionals and with spin–orbit coupling, and its ions at that structure, its Hartree–Fock orbitals and its dipole in small fields, in PySCF (5 atoms): 133 s on 4 vCPUs (AMD EPYC).", "ωB97X-D3(BJ) single points of a neutral and its cation, with the neutral's Hartree–Fock orbitals and G0W0 levels, in PySCF (5 atoms): 22 s on 4 vCPUs (Intel Xeon)."]}